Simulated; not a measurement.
{"material": "amorphous Ge₄₄Se₅₆", "family": "selector and phase-change alloys", "design": {"base": "Se", "second": "Ge", "second_percent": 44, "third": null, "third_percent": 0, "fourth": null, "fourth_percent": 0}, "nominal_atomic_percent": {"Ge": 44.0, "Se": 56.0}, "method": "One cell of this glass, which learned potentials quenched from the melt and DFT then relaxed. One cell's values scatter about the glass's. The melts were cooled under a load, which was chosen to bring six trial glasses near their measured densities. So fast a quench leaves more disorder than a real glass has, and the composition may really crystallise or unmix. VASP then calculated the cells in r²SCAN+rVV10 at one k-point, without spin. A learned potential proposes how the ions follow a strain or a field, and directions in which it slides are pinned. That can leave one cell's modulus a fifth too high. The moduli are Voigt's averages, an upper bound. Neighbours are counted within 0.4 Å of the sum of their covalent radii but not across four-membered rings, and their means are over the atoms. The mean bond length averages each kind of bond's median. The formation energy is from the elements' crystals and molecules, with no correction. The electrons' responses are plain r²SCAN's. The spectrum is of independent electrons on a finer mesh, with the empty bands raised by HSE06's shift. Tauc's line is fitted where α is 100,000 to 400,000 per cm. The index is at 1550 nm, from that spectrum alone. The index leaves out the defects' absorption, below the Tauc gap or under 0.25 eV in r²SCAN. A nearly gapless cell's index can be a fifth from the others'.", "check_against_measurements": {"summary": "Against measurements on chalcogenide films and glasses, this method's mean error, and its root-mean-square error in a change, were: density 3% low and 4% (32 cases, and 1 with no value); Young's modulus 14% low and 20% (32 cases); index 7% high and 11% (18 cases); dielectric constant κ 4% high and 24% (8 cases, and 2 with no value); Tauc gap 22% low and 29% (27 cases). Over amorphous materials of all sorts, they were 1% high and 2% for 50 bond lengths, and 1% high and 13% for 53 coordination numbers. Between like materials the Tauc gap did no better than predicting no change. There were too few cases to judge dielectric constant κ. No formation energy or thermal conductivity was compared.", "properties": {"density": {"bar": "met", "least_change_taken_as_resolved": "10%"}, "Young's modulus": {"bar": "missed, with an error in a change of 20%, against a bar of 13% and 44% for predicting no change", "least_change_taken_as_resolved": "22%"}, "refractive index": {"bar": "missed, with an error in a change of 11%, against a bar of 3.5% and 22% for predicting no change", "least_change_taken_as_resolved": "13%"}, "mean bond length": {"bar": "missed, with an error in a change of 2.7% among films, against a bar of 2% and 22% for predicting no change", "least_change_taken_as_resolved": "4%"}, "mean coordination number": {"bar": "missed, with an error in a change of 13% (15% among films), against a bar of 10% and 69% for predicting no change", "least_change_taken_as_resolved": "17%"}}, "failed": {"Tauc gap, between like materials": "an error in a change of 29%, against a bar of 9% and 24% for predicting no change"}}, "atoms_in_the_cell": {"Ge": 44, "Se": 56}, "density_g_per_cm3": 4.675, "youngs_modulus_gpa": 25.428, "mean_coordination": 2.88, "mean_bond_length_angstrom": 2.484, "formation_energy_ev_per_atom": -0.155, "static_dielectric_constant": 16.614, "refractive_index": 3.1, "tauc_gap_ev": 1.188, "bulk_modulus_gpa": 19.868, "shear_modulus_gpa": 9.881, "electronic_dielectric_constant": 8.998, "hse06_gap_between_levels_at_gamma_ev": 1.053, "failures": [], "structure_from_the_learned_potential": {"cubic_cell_side_angstrom": 13.972, "positions_angstrom": {"Ge": [[4.59, 6.606, 5.607], [11.749, 5.561, 4.742], [0.1, 5.158, 8.821], [8.263, 3.919, 1.713], [1.773, 0.34, 7.721], [13.657, 11.014, 8.735], [0.488, 2.139, 11.613], [8.726, 7.766, 2.214], [10.928, 12.397, 2.73], [10.383, 11.618, 13.155], [2.846, 3.621, 1.231], [1.611, 6.936, 11.303], [0.313, 3.879, 0.862], [1.222, 8.894, 8.413], [5.613, 8.96, 3.83], [7.916, 4.494, 9.75], [7.901, 3.245, 6.59], [0.165, 0.527, 9.68], [9.373, 1.002, 0.114], [5.351, 5.827, 1.914], [4.914, 2.874, 9.25], [2.915, 13.909, 13.051], [5.123, 4.471, 4.206], [7.532, 0.235, 9.399], [13.08, 8.478, 6.239], [11.59, 1.692, 3.067], [8.153, 11.957, 10.588], [5.701, 2.358, 0.355], [2.94, 11.898, 1.29], [8.528, 7.272, 11.962], [1.485, 1.921, 3.915], [0.195, 7.428, 3.117], [10.925, 9.091, 3.625], [4.84, 0.3, 6.996], [6.778, 11.092, 7.071], [6.56, 8.306, 9.433], [11.89, 13.108, 5.975], [2.238, 4.694, 7.318], [2.038, 8.005, 1.212], [12.291, 2.471, 7.094], [4.358, 12.145, 4.553], [1.639, 10.776, 12.183], [10.083, 10.458, 9.943], [12.73, 5.756, 13.889]], "Se": [[9.06, 13.764, 2.201], [0.172, 6.349, 5.354], [3.158, 12.503, 11.21], [2.797, 2.214, 12.389], [10.134, 11.352, 4.688], [2.321, 11.533, 3.528], [5.331, 0.697, 10.161], [6.666, 7.93, 5.656], [10.713, 7.719, 5.744], [13.571, 7.399, 9.701], [8.023, 11.371, 12.905], [10.255, 3.207, 0.629], [13.499, 3.37, 3.175], [6.903, 2.178, 2.525], [4.645, 0.474, 4.515], [10.926, 13.875, 12.618], [2.673, 4.2, 3.772], [6.236, 10.885, 9.62], [0.365, 12.332, 6.788], [3.697, 6.673, 7.825], [6.213, 8.108, 1.621], [10.694, 1.947, 5.46], [6.244, 11.21, 3.457], [13.477, 12.463, 10.69], [13.571, 4.277, 11.075], [13.325, 1.943, 13.729], [11.527, 10.803, 1.105], [9.369, 5.08, 11.492], [3.397, 8.307, 4.258], [11.915, 0.972, 8.869], [7.448, 1.313, 12.816], [5.402, 2.967, 6.939], [9.764, 7.747, 13.912], [7.444, 13.599, 7.068], [3.4, 5.962, 0.423], [2.687, 9.123, 10.525], [6.263, 7.805, 11.875], [0.628, 2.126, 6.37], [11.32, 10.771, 7.952], [11.53, 10.077, 11.764], [4.649, 13.485, 0.684], [1.091, 13.101, 0.395], [2.608, 3.112, 9.246], [11.922, 4.722, 7.725], [0.285, 7.753, 13.373], [8.743, 2.349, 8.945], [12.922, 13.459, 3.554], [8.596, 5.528, 3.375], [8.139, 5.513, 7.653], [13.442, 9.63, 3.984], [12.002, 6.65, 2.268], [9.176, 8.23, 9.731], [6.729, 4.871, 0.121], [5.729, 4.587, 10.612], [4.291, 11.381, 6.79], [3.487, 9.98, 0.006]]}}, "structure_relaxed_by_dft": {"cubic_cell_side_angstrom": 13.935, "positions_angstrom": {"Ge": [[4.7, 6.523, 5.564], [11.674, 5.513, 5.044], [0.069, 5.097, 8.8], [8.236, 3.852, 1.72], [1.736, 0.176, 7.687], [13.458, 10.941, 8.74], [0.478, 2.141, 11.628], [8.801, 7.609, 2.253], [11.006, 12.397, 2.678], [10.393, 11.576, 13.12], [2.882, 3.681, 1.299], [1.593, 6.919, 11.312], [0.35, 4.015, 0.876], [1.125, 8.915, 8.36], [5.707, 8.914, 3.814], [7.958, 4.48, 9.558], [7.851, 2.943, 6.506], [0.199, 0.502, 9.682], [9.485, 1.035, 0.071], [5.351, 5.825, 1.907], [4.829, 2.947, 9.196], [2.843, 0.002, 13.06], [5.174, 4.384, 4.189], [7.468, 0.242, 9.449], [13.08, 8.519, 6.263], [11.68, 1.719, 2.917], [8.052, 11.959, 10.632], [5.778, 2.386, 0.102], [2.973, 11.831, 1.257], [8.431, 7.299, 11.89], [1.513, 2.007, 3.817], [0.202, 7.309, 3.098], [10.937, 9.001, 3.664], [4.696, 0.184, 7.106], [6.717, 10.973, 7.227], [6.193, 8.378, 9.568], [11.922, 13.153, 5.826], [2.186, 4.656, 7.264], [2.113, 8.126, 1.249], [12.271, 2.411, 6.974], [4.334, 12.012, 4.583], [1.674, 10.777, 12.145], [9.903, 10.45, 9.897], [12.632, 5.831, 13.869]], "Se": [[9.144, 13.799, 2.172], [0.137, 6.362, 5.439], [3.084, 12.61, 11.15], [2.779, 2.286, 12.424], [10.227, 11.438, 4.697], [2.342, 11.36, 3.482], [5.318, 0.85, 10.26], [6.764, 7.893, 5.651], [10.691, 7.74, 5.887], [13.505, 7.337, 9.653], [8.003, 11.426, 12.959], [10.288, 3.263, 0.651], [13.491, 3.487, 3.2], [6.859, 2.046, 2.343], [4.518, 0.401, 4.626], [11.058, 13.809, 12.594], [2.682, 4.308, 3.858], [6.045, 10.973, 9.758], [0.418, 12.143, 6.8], [3.68, 6.642, 7.722], [6.345, 8.09, 1.604], [10.66, 1.97, 5.282], [6.294, 11.196, 3.52], [13.418, 12.393, 10.671], [13.391, 4.203, 11.025], [13.331, 1.989, 13.772], [11.575, 10.748, 1.07], [9.366, 5.161, 11.315], [3.5, 8.179, 4.161], [11.92, 0.974, 8.809], [7.614, 1.331, 12.663], [5.263, 2.826, 6.882], [9.722, 7.661, 13.848], [7.389, 13.483, 7.154], [3.397, 6.031, 0.432], [2.692, 9.082, 10.447], [6.158, 7.853, 12.007], [0.657, 1.994, 6.305], [11.101, 10.893, 7.938], [11.377, 9.961, 11.668], [4.578, 13.537, 0.75], [1.048, 12.998, 0.406], [2.551, 3.311, 9.363], [11.819, 4.657, 7.668], [0.286, 7.803, 13.348], [8.761, 2.255, 8.912], [13.027, 13.429, 3.481], [8.508, 5.377, 3.468], [8.192, 5.287, 7.352], [13.463, 9.575, 3.981], [11.891, 6.687, 2.256], [8.88, 8.269, 9.602], [6.769, 4.87, 0.098], [5.776, 4.713, 10.41], [4.215, 11.21, 6.81], [3.612, 9.997, 13.808]]}}, "run_times": ["melt and quench on a learned NEP in LAMMPS, and an anneal on PET-MAD-S 1.6, 6 runs (100 atoms): 723 to 1,231 s each on 4 vCPUs (AMD EPYC, Intel Xeon).", "r²SCAN+rVV10 relaxation in VASP, 6 runs (100 atoms): 414 to 1,139 s each on 16 vCPUs (AMD EPYC, Intel Xeon).", "r²SCAN response to a field in VASP, 4 runs (100 atoms): 1,394 to 2,604 s each on 16 vCPUs (AMD EPYC, Intel Xeon).", "r²SCAN+rVV10 force constants in VASP, 4 runs (100 atoms): 352 to 466 s each on 16 vCPUs (Intel Xeon).", "r²SCAN+rVV10 elastic constants in VASP, 6 runs (100 atoms): 584 to 890 s each on 16 vCPUs (AMD EPYC, Intel Xeon).", "HSE06 levels in VASP, 4 runs (100 atoms): 144 to 190 s each on 16 vCPUs (AMD EPYC, Intel Xeon).", "r²SCAN optical spectrum in VASP, 4 runs (100 atoms): 378 to 600 s each on 16 vCPUs (AMD EPYC, Intel Xeon)."]}